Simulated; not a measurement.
{"formula": "MgPd5As2", "space_group": "C2/m", "property": "electric field gradients and quadrupole couplings", "method": {"name": "r²SCAN", "program": "dft", "known_error": "In our tests on 74 crystals, 83 quadrupole couplings of various elements lay typically 10% from the measured ones, and within 25% four times in five, though small ones can be far off."}, "notes": ["The gradients are for atoms at rest. Vzz is the tensor's principal value of largest size. A coupling is the size of eQVzz/h, for the isotope's tabulated quadrupole moment Q (Stone, IAEA, INDC(NDS)-0833, 2021). A site's number counts its element's sites in the structure's order."], "caution": "Some of these results are doubtful; see the notes after them.", "values": {"sites": {"Mg": {"Vzz_1e21_V_per_m2": 2.58, "asymmetry": 0.53, "isotope": "25Mg", "quadrupole_coupling_size_MHz": 12.4, "highest_NQR_line_MHz": 3.54}, "Pd1": {"Vzz_1e21_V_per_m2": null}, "Pd2": {"Vzz_1e21_V_per_m2": null}, "Pd3": {"Vzz_1e21_V_per_m2": null}, "As": {"Vzz_1e21_V_per_m2": -2.17, "asymmetry": 0.41, "Vzz_axis": "at 14° to its shortest bond (to Pd)", "isotope": "75As", "quadrupole_coupling_size_MHz": 16.3, "highest_NQR_line_MHz": 8.37}}}, "structure": {"cell": {"a": 8.732, "b": 4.32, "c": 7.113, "beta": 110.17}, "sites": [["Mg", "2a", 0, 0, 0], ["Pd", "2c", 0, 0, 0.5], ["Pd", "4i", 0.2634, 0, 0.3452], ["Pd", "4i", 0.3161, 0, 0.9409], ["As", "4i", 0.4635, 0, 0.7032]], "relaxed_in": "r²SCAN", "starting_structure": "a calculated one from the Alexandria database"}, "ground_state": {"method": "r²SCAN", "program": "dft", "energy_above_hull_meV_per_atom": 102, "magnetic_order": "none"}, "notes_on_the_results": {"notes": ["In 10²¹ V/m², Vzz comes out as −5.35 (asymmetry 0.12) at Pd1, +4.16 (asymmetry 0.55) at Pd2 and −5.62 (asymmetry 0.43) at Pd3. That isn't given as a value, since it's what is left of large parts that cancel, on which our codes have disagreed.", "By Löwdin's projections, As's p orbital along the axis of Vzz holds 1.17 electrons, and the two across it 1.21 each on average. These counts move charge from anions to cations, so they compare only between sites with like neighbours, and to about 0.03 electron. In our tests an imbalance of under 0.2 electron followed the gradient poorly.", "At Mg, a coarser mesh of k-points may change the gradient by up to a quarter, or by 0.04 × 10²¹ V/m² where it is small."]}, "run_times": {"this_property": ["r²SCAN single point with electric field gradients, 2 runs (8 atoms): 33 s (1,536 k-points) and 68 s (3,200 k-points) on 16 vCPUs (Intel Xeon).", "r²SCAN single point (8 atoms, 720 k-points): 21 s on 16 vCPUs (Intel Xeon).", "Together these used 33 vCPU-minutes."]}}